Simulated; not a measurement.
{"formula": "Pd7Te3", "space_group": "C2/m", "property": "orbital make-up of the electronic states", "method": {"name": "r²SCAN, with Löwdin's projections of the states", "program": "our DFT code", "known_error": "In our tests on 61 crystals, our DFT code and VASP agreed within 0.05 eV on a centre and 1 point on a share nine times in ten, but another choice of orbitals often changes a share by 10 to 60% of itself, and typically moves a centre by 0.1 eV, or by 0.3 for an early metal's d and 0.7 for a metal's p."}, "notes": ["Our DFT code projects the states on free atoms' orbitals, made orthogonal by Löwdin's method, and our own script averages over energy, so counts and shares are approximate.", "A shell's centre is the mean energy of the middle 80% of its filled states, over all its element's atoms, and its marks are the means around their 10% and 90% points. Its count includes its share of the bonds, so a formally empty shell has one too.", "Energies are from the Fermi level, and states are counted down to −12 eV, or −17 for Te 5s and Te 5p. A shell may have gaps between its marks, so its centre is a mean and needn't be a level. Weight in a distant band can pull a mark far out, and the centre too.", "Densities of states are of both spins, and are converged to about 5%, except beside narrow peaks and in dips. Those at the Fermi level are averaged over about 0.1 eV, so beside a steep edge they take in its tail.", "The rest of the states lies in shells that aren't named, such as most elements' outer s, or in no orbital, as between the atoms. Most metals' empty p shells aren't projected on, so their neighbours' counts and shares take in part of that weight.", "These states are calculated without spin–orbit coupling, which would split Te 5p."], "structure": {"cell": {"a": 15.413, "b": 4.371, "c": 5.635, "beta": 109.27}, "sites": [["Pd", "2a", 0, 0, 0], ["Pd", "4i", 0.1862, 0, 0.6481], ["Pd", "4i", 0.3792, 0, 0.7132], ["Pd", "4i", 0.4308, 0, 0.2435], ["Te", "2c", 0, 0, 0.5], ["Te", "4i", 0.1932, 0, 0.1603]], "relaxed_in": "r²SCAN", "starting_structure": "a calculated one from the Alexandria database"}, "values": {"filled_shells": {"Pd 4d": {"electrons_per_atom": 9.3, "centre_eV": -2.71, "lower_mark_eV": -4.7, "upper_mark_eV": -1.0}, "Te 5s": {"electrons_per_atom": 1.8, "centre_eV": -12.2, "lower_mark_eV": -13.4, "upper_mark_eV": -4.4}, "Te 5p": {"electrons_per_atom": 4.0, "centre_eV": -4.67, "lower_mark_eV": -6.6, "upper_mark_eV": -0.7}}, "states_at_the_fermi_level_per_eV_per_atom": 0.58, "mean_states_per_eV_per_atom_in_ranges_from_the_fermi_level": {"−1.5 to 0 eV": 0.94, "−0.3 to 0 eV": 0.7, "0 to 0.3 eV": 0.5, "0 to 1.5 eV": 0.39}, "shares_at_the_fermi_level_percent": {"Pd 4d": 54, "Te 5p": 33, "Te 5s": 4, "the rest": 10}, "states_at_the_fermi_level_per_eV_per_atom_of_its_element": {"Pd 4d": 0.45, "Te 5s": 0.068, "Te 5p": 0.64}}, "ground_state": {"method": "r²SCAN", "program": "our DFT code", "energy_above_hull_meV_per_atom": 102, "magnetic_order": "none"}, "notes_on_the_results": {"notes": ["Within 1.5 eV of the Fermi level the density of states, per eV and atom and averaged over about 0.1 eV, is highest (1.33) at the lower end of that range. Within 1.5 eV of the Fermi level it is lowest (0.30) at the upper end of that range."]}, "run_times": {"this_property": ["Our DFT code, r²SCAN single point with density of states (10 atoms, 567 k-points, 3,328-point k-mesh for the density of states): 69 s on 16 vCPUs (AMD EPYC)."]}}